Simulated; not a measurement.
{"fragment": "Al(CH3)2", "formula": "AlC2H6", "covered_by": "Ni*, 21 in the cell, or 22.4 a nm²", "face": "NiAl(110)", "about": "Part of a network of reactions for the thermal atomic layer deposition of NiAl on itself. The slab was cut from the crystal at rev-vdW-DF2's lattice (a = 2.881 Å), and is 6.2 Å thick, with its lowest 50% of atoms held and Al and Ni outermost. In rev-vdW-DF2 it had the lowest surface energy of 8 endings of 5 low-index faces that aren't polar, each in its smallest cell, at chemical potentials midway between those of the film's equilibria with its two neighbouring solids. In rev-vdW-DF2's tests of this slab with Cl, CO and an adatom, a finer k-mesh than the energies' moved an energy of adsorption by up to 0.02 eV (1.2%), a wider cell (where the site was the same) by 0.01 eV (1.1%), and more held layers by 0.04 eV (2.9%), where the percentages are of those energies' mean size.", "method": "Plane-wave PAW DFT in our DFT code. rev-vdW-DF2 made the structures and vibrations, from starts that learned potentials proposed, and r²SCAN+rVV10, optB88-vdW and RPBE are single points on those structures. optB88-vdW is close kin to rev-vdW-DF2, so their agreement shows little. RPBE has no dispersion, so it binds large fragments too weakly, to the slab and to each other. A star marks what is adsorbed. Energies are electronic, with no zero-point energy unless they say so. PET-MAD ran with D3 dispersion. The slab is Al32Ni32, with its lowest 32 atoms held, in a cell of 0.94 nm² by 25 Å, with a dipole correction. Its k-mesh is 2×2 shifted for structures and 3×3 for energies, which are extrapolated from a Gaussian smearing of 0.2 eV. Each energy had a search for lower electronic states. rev-vdW-DF2's also tested for a magnet, and the other methods have spin only where it found one. But r²SCAN+rVV10, which favours magnets, was tried with spin on this layer in any case. In a bond or a structure the slab's atoms are marked (s) and the layer's (l), and z is from the slab's highest atom under the layer alone. Atoms count as bonded within 1.22 times the sum of their covalent radii plus 0.1 Å, and hollows of different stacking aren't told apart. Wavenumbers are with the slab held still, so by the reduced mass the stretch of a bond to one of its atoms is too low, by up to about half where that atom is much the lighter. The layer is held still too, so the stretch of a heavy atom's bond to one of its light atoms can be several times too low. The layer serves as the surface. Its atoms stay near their places in the lowest arrangement found in which all touch the slab, and none of the slab's moves by over about 1.8 Å. Each energy is taken against that layer alone. Whatever the equation names is added to the whole layer. Whether such a layer would form, or last at a process's temperature, isn't tested here.", "the_layer_alone_in_rev-vdW-DF2": {"copies_by_their_bonds": {"Ni to 1 Al and 1 Ni": 8, "Ni to 2 Al and 1 Ni": 6, "Ni to 1 Al": 4, "Ni to 2 Al and 2 Ni": 2, "Ni to 1 Ni": 1}, "contacts_of_bonding_length_between_copies": {"Ni–Ni": 63}}, "known_errors": ["Against 9 binding energies of H, O and small molecules on Ru, Rh and Ir, derived from measurements, the mean absolute error was 0.33 eV (29% of the mean size) in rev-vdW-DF2, 0.49 (43%) in r²SCAN+rVV10, 0.33 (29%) in optB88-vdW and 0.29 (25%) in RPBE. In rev-vdW-DF2, all of them were too strong. RPBE's error is mostly that of NH₃ and two alkanes, which it binds too weakly or not at all. In rev-vdW-DF2, 7 differences between them of over 0.2 eV (0.61 on average) were 25% off, and 100% had the right sign. So rev-vdW-DF2 missed our pass mark (0.2 eV and 25%, with differences under 50% off and 85% right in sign). Trends between faces are barely tested. No measured case had a halogen, a precursor or a large ligand, or was on Mo or a compound.", "In all 26 whole reactions that were checked against tabulated enthalpies (of metal halides, carbonyls and RuO₄), all four methods put the way from the gaseous precursor to the film too far uphill, by a mean 1.6 to 1.9 eV a molecule (47% to 57% of the mean size). Their spread doesn't show this error, and how it's shared among the steps is unknown.", "That check is of clean faces. Among spectators only two values were checked, water's binding among O on Ru and CO's barrier to burning among O on Rh (with 0.44 of a layer, against the measured 0.5), and the mean absolute error was 0.18 eV (20% of the mean size) in rev-vdW-DF2, 0.33 (37%) in r²SCAN+rVV10, 0.18 (21%) in optB88-vdW and 0.27 (30%) in RPBE. These are too few for a pass.", "A lower arrangement may exist. A fragment that is no step's reactant has seldom had such a start.", "Of 161 random states and tops on covered faces, a search twice as long from another seed found one lower by over 0.1 eV for 29 (18%), by 1.12 eV at most, and only a higher one for 25. It found one for 1 of the 2 that had none.", "In 14 random cases with no spin in the narrower cells, VASP's r²SCAN+rVV10 gave the saddles' heights over their two ends within 0.008 eV of this program's on average (1.0% of their mean size), and 0.04 eV at worst."], "search": "The learned potential PET-MAD relaxed 112 starts, and then 64 changes to the lowest. Another learned potential relaxed the lowest again, with more starts. DFT relaxed 5 of the proposed structures.", "reaction": "Al(solid) + 2 CH4(g) → Al(CH3)2* + H2(g)", "its_energy_eV": {"covered": {"rev-vdW-DF2": -0.6, "r²SCAN+rVV10": -0.71, "optB88-vdW": -0.71, "RPBE": 0.16, "range": "0.87 eV, 160% of their mean size (0.11 eV without RPBE)", "signs": "differ, but only by RPBE's"}, "clean": {"rev-vdW-DF2": 0.21, "r²SCAN+rVV10": 0.18, "optB88-vdW": 0.07, "RPBE": 0.82}}, "rise_from_the_clean_face_eV": {"rev-vdW-DF2": -0.82, "r²SCAN+rVV10": -0.88, "optB88-vdW": -0.78, "RPBE": -0.66, "range": "0.22 eV, 28% of their mean size (0.10 eV without RPBE)", "signs": "agree"}, "in_rev-vdW-DF2": {"bonded": "Al to 4 Ni; C to 1 Ni", "bonded_on_the_clean_face": "Al to 2 Al and 2 Ni", "bonds_to_the_slab_Å": {"Al1–Ni(l)": [2.44, 2.44, 2.47, 2.57], "C6–Ni(l)": [2.02]}, "own_bonds_Å": {"Al1–C2": 1.96, "C2–H3": 1.1, "C2–H4": 1.1, "C2–H5": 1.1, "Al1–C6": 2.23, "C6–H7": 1.1, "C6–H8": 1.1, "C6–H9": 1.11}, "bader_charge_e": 0.89, "bader_charges_e": {"Al1": 2.04, "C2": -0.72, "H3": 0.01, "H4": 0.0, "H5": 0.0, "C6": -0.56, "H7": 0.02, "H8": 0.02, "H9": 0.06}, "work_function_eV": {"the_layer_alone": 5.3, "with_it": 4.78}, "wavenumbers_cm-1": "50 64 73 77 130 140 193 208 268 409 486 612 633 662 682 1145 1167 1366 1369 1389 1402 2886 2930 2954 2993 3000 3025", "moment_of_the_cell_μB": {"the_layer_alone": 1.29, "with_it": 0}, "structure_Å": "Al1 0.00 0.00 3.71; C2 -0.57 -0.82 5.41; H3 -1.19 -1.70 5.22; H4 0.30 -1.12 6.01; H5 -1.16 -0.10 6.00; C6 1.20 1.70 4.51; H7 1.79 0.99 5.10; H8 0.32 2.03 5.10; H9 1.83 2.60 4.38; Ni(l) 1.23 1.76 2.50; Ni(l) -0.82 0.87 1.59; Ni(l) 1.08 -0.47 1.58; Ni(l) -0.99 -1.39 1.80"}, "doubts": ["Some of these results are doubtful; see the notes after them."], "notes_on_the_results": {"doubts": ["Al(CH3)2* has a moment in r²SCAN+rVV10 that differs from rev-vdW-DF2's by over 2 μB, so that energy may include the slab's own magnetism.", "In rev-vdW-DF2 1 of 5 starts of Al(CH3)2* didn't stay as they were. The lowest of those became Al(CH3)* + CH3*, 0.11 eV below the given state, which may be short-lived.", "The layer alone has a moment in r²SCAN+rVV10 and RPBE that differs from rev-vdW-DF2's by over 2 μB, so that energy may include the slab's own magnetism.", "The layer alone had the program's warning on its electronic state: unconfirmed state."]}, "run_times": ["a search for a fragment's layers with the learned potential PET-MAD (86 atoms): 1,406 s on 16 vCPUs (AMD EPYC).", "anneals by molecular dynamics, and relaxations with a learned potential, and not DFT (85 atoms): 86 s on one shared H100.", "relaxations with a learned potential, and not DFT, 2 runs (85 to 94 atoms): 1 to 14 s each on one shared H100.", "rev-vdW-DF2 relaxation of a slab in our DFT code, 10 runs (85 to 94 atoms): 142 to 1,116 s each on 16 vCPUs (AMD EPYC, Intel Xeon).", "rev-vdW-DF2 single point on a slab in our DFT code, with a search for lower electronic states, 5 runs (85 to 94 atoms): 182 to 1,286 s each on 16 vCPUs (AMD EPYC, Intel Xeon).", "a search for a fragment's poses with the learned potential PET-MAD (94 atoms): 768 s on 16 vCPUs (AMD EPYC).", "r²SCAN+rVV10 single point on a slab in our DFT code, with a search for lower electronic states, 3 runs (85 to 94 atoms): 204 to 1,963 s each on 16 vCPUs (AMD EPYC, Intel Xeon).", "optB88-vdW single point on a slab in our DFT code, with a search for lower electronic states, 2 runs (85 to 94 atoms): 49 to 643 s each on 16 vCPUs (AMD EPYC).", "RPBE single point on a slab in our DFT code, with a search for lower electronic states, 2 runs (85 to 94 atoms): 55 to 316 s each on 16 vCPUs (AMD EPYC).", "rev-vdW-DF2 force constants of an adsorbate by finite differences in our DFT code, 2 runs (94 atoms): 352 to 355 s each on 16 vCPUs (AMD EPYC)."]}